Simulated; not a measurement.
{"formula": "InGa5", "space_group": "Immm", "property": "electric field gradients and quadrupole couplings", "method": {"name": "r²SCAN", "program": "dft", "known_error": "In our tests on 74 crystals, 83 quadrupole couplings of various elements lay typically 10% from the measured ones, and within 25% four times in five, though small ones can be far off."}, "notes": ["The gradients are for atoms at rest. Vzz is the tensor's principal value of largest size. A coupling is the size of eQVzz/h, for the isotope's tabulated quadrupole moment Q (Stone, IAEA, INDC(NDS)-0833, 2021). A site's number counts its element's sites in the structure's order.", "Spin–orbit coupling is left out, which can move the gradients at and beside In. In our tests it moved some heavy elements' by next to nothing, and Bi's in Bi₂Se₃ by over half."], "caution": "Some of these results are doubtful; see the notes after them.", "values": {"sites": {"In": {"Vzz_1e21_V_per_m2": -7.5, "asymmetry": 0.26, "isotope": "115In", "quadrupole_coupling_size_MHz": 140, "highest_NQR_line_MHz": 23.2}, "Ga1": {"Vzz_1e21_V_per_m2": -4.55, "asymmetry": 0.22, "Vzz_axis": "along a", "isotope": "69Ga", "quadrupole_coupling_size_MHz": 18.8, "highest_NQR_line_MHz": 9.48}, "Ga2": {"Vzz_1e21_V_per_m2": 4.11, "asymmetry": 0.72, "Vzz_axis": "at 90° to its shortest bond (to Ga)", "isotope": "69Ga", "quadrupole_coupling_size_MHz": 17.0, "highest_NQR_line_MHz": 9.2}}}, "structure": {"cell": {"a": 3.808, "b": 7.648, "c": 8.337}, "sites": [["In", "2a", 0, 0, 0], ["Ga", "2d", 0.5, 0, 0.5], ["Ga", "8l", 0, 0.1802, 0.335]], "relaxed_in": "r²SCAN", "starting_structure": "a calculated one from the Alexandria database"}, "ground_state": {"method": "r²SCAN", "program": "dft", "energy_above_hull_meV_per_atom": 95, "magnetic_order": "none"}, "notes_on_the_results": {"notes": ["By Löwdin's projections, Ga1's p orbital along the axis of Vzz holds 0.66 electrons, and the two across it 0.58 each on average; Ga2's p orbital along the axis of Vzz holds 0.63 electrons, and the two across it 0.67 each on average. These counts move charge from anions to cations, so they compare only between sites with like neighbours, and to about 0.03 electron. In our tests an imbalance of under 0.2 electron followed the gradient poorly.", "At In, a coarser mesh of k-points may change the gradient by up to a quarter, or by 0.04 × 10²¹ V/m² where it is small.", "The remaining notes are on the crystal's structure and ground state.", "The crystal's relaxation moved far from the starting structure."]}, "run_times": {"this_property": ["r²SCAN single point with electric field gradients, 2 runs (6 atoms): 12 s (1,728 k-points) and 26 s (3,456 k-points) on 16 vCPUs (Intel Xeon).", "r²SCAN single point (6 atoms, 800 k-points): 42 s on 4 vCPUs (Intel Xeon).", "Together these used 13 vCPU-minutes."]}}